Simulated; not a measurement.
{"formula": "Ti2FeIn", "space_group": "P4/mmm", "property": "magnetic ground state among collinear orders", "method": {"name": "r²SCAN", "program": "dft", "known_error": "On metals of V to Ni other than oxides and halides in our tests, it told rightly whether a magnet has a net moment or is an antiferromagnet in 82 of 96, made strong magnets' net moments 14% too large on average, and gave moments to 13 of 22 that have no magnetic order. Its competing phases and elements may have used any of our builds. Put on one zero, their energies agreed within 0.13 meV per atom in nine of ten, but about one magnetic run in fifty ended in another state."}, "notes": ["The moments are spins alone, and a site's is that within a sphere whose radius is about 0.4 of its atom's shortest bond.", "r²SCAN puts the magnetic metals Cr, Fe and Co too low in energy beside many of their compounds, so one that has been made can seem unstable, most of all where that element is among its competing phases.", "Plain r²SCAN's moments in the antiferromagnetic metals that we tested were about right where the measured ones are large, but 1 to 2 μB too high where those are about 2 μB or less. Plain r²SCAN also gives moments, small or large, to many metals that have no magnetic order."], "caution": "Some of these results are doubtful; see the notes after them.", "structure": {"cell": {"a": 3.151, "c": 6.631}, "sites": [["Ti", "2g", 0, 0, 0.2074], ["Fe", "1c", 0.5, 0.5, 0], ["In", "1d", 0.5, 0.5, 0.5]], "relaxed_in": "r²SCAN", "starting_structure": "a calculated one from the Alexandria database"}, "values": {"magnetic_order": "antiferromagnetic", "kind_of_order_is_decided_in_this_method": true, "net_moment_μB_per_formula_unit": 0.0, "site_moments_μB": {"Ti": [0.7, -0.7], "Fe": [2.15, -2.15]}, "list_of_orders": [{"order": "the ground state's order (spins opposed in none of the Fe–Fe pairs at 3.15 Å, none at 4.46 Å and all at 6.63 Å)", "energy_meV_per_magnetic_atom": -17.9}, {"order": "spins opposed in none of the Fe–Fe pairs at 3.15 Å, none at 4.46 Å and half at 6.63 Å", "energy_meV_per_magnetic_atom": -8.9}, {"order": "parallel spins on Fe with Ti opposed", "energy_meV_per_magnetic_atom": 0}, {"order": "spins opposed in half of the Fe–Fe pairs at 3.15 Å, half at 4.46 Å and none at 6.63 Å", "energy_meV_per_magnetic_atom": 164}, {"order": "spins opposed in all of the Fe–Fe pairs at 3.15 Å, none at 4.46 Å and all at 6.63 Å", "energy_meV_per_magnetic_atom": 251}]}, "ground_state": {"method": "r²SCAN", "program": "dft", "energy_above_hull_meV_per_atom": 20}, "notes_on_the_results": {"notes": ["By their coarse meshes of k-points, the list's energies can be several meV off.", "The crystal's relaxation moved far from the starting structure.", "Spins are parallel out to 6.30 Å, and opposed in all of the Fe–Fe pairs at 6.63 Å and in none at 7.05 Å. The spins form alternating (001) layers, 6.6 Å apart.", "This is the lowest state found from 18 collinear starts. The list's distances and energies, per Fe, are from rougher runs with fewer k-points, on the structure relaxed from parallel spins. With the full k-points, and relaxed only where that promised a gain, this state lies 20 meV per Fe below the state whose large Fe spins are parallel. Relaxing this order promised next to no gain, so its structure is the one to which the parallel start relaxed. The list leaves out further states, from +187 up."]}}